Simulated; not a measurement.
{"formula": "Sr2ZrVO6", "space_group": "P-1", "property": "magnetic ground state among collinear orders", "method": {"name": "r²SCAN+U (U = 1 eV on V)", "program": "dft", "known_error": "On oxides and halides with a U in our tests, it told rightly whether a magnet has a net moment or is an antiferromagnet in 158 of 184, missed measured ordered moments by 0.3 μB on average, and gave an order to 10 of 11 that really have none. Its competing phases and elements may have used one too. Put on one zero, their energies agreed within 0.13 meV per atom in nine of ten, but about one magnetic run in fifty ended in another state."}, "notes": ["The moments are spins alone, and a site's is that within a sphere whose radius is about 0.4 of its atom's shortest bond.", "The crystal's structure is within 0.1 Å of space group C2/m.", "A U can give moments to a compound with one d electron that really has none, as it does the metal SrVO₃, and VO₂, whose ions really pair.", "With a U, an order of the d orbitals can distort a crystal far more than it really does."], "caution": "Some of these results are doubtful; see the notes after them.", "structure": {"cell": {"a": 5.59, "b": 5.599, "c": 5.637, "alpha": 119.17, "beta": 119.09, "gamma": 91.09}, "sites": [["Sr", "2i", 0.2512, 0.7506, 0.5016], ["Zr", "1a", 0, 0, 0], ["V", "1e", 0.5, 0.5, 0], ["O", "2i", 0.2234, 0.3024, 0.9963], ["O", "2i", 0.2581, 0.2577, 0.5115], ["O", "2i", 0.2957, 0.7832, 0.9998]], "relaxed_in": "r²SCAN+U (U = 1 eV on V)", "starting_structure": "a calculated one from the Materials Project"}, "values": {"magnetic_order": "antiferromagnetic", "kind_of_order_is_decided_in_this_method": true, "net_moment_μB_per_formula_unit": 0.0, "site_moments_μB": {"V": [0.77, -0.77]}, "list_of_orders": [{"order": "the ground state's order (spins opposed in half of the V–V pairs at 5.62 Å, all at 5.68 Å and all at 5.70 Å)", "energy_meV_per_magnetic_atom": -9.2}, {"order": "spins opposed in half of the V–V pairs at 5.62 Å, all at 5.68 Å and none at 5.70 Å", "energy_meV_per_magnetic_atom": -5.2}, {"order": "spins opposed in half of the V–V pairs at 5.62 Å, none at 5.68 Å and all at 5.70 Å", "energy_meV_per_magnetic_atom": -4.0}, {"order": "parallel spins", "energy_meV_per_magnetic_atom": 0}, {"order": "spins opposed in all of the V–V pairs at 5.62 Å, none at 5.68 Å and none at 5.70 Å", "energy_meV_per_magnetic_atom": 1.5}]}, "ground_state": {"method": "r²SCAN+U", "program": "dft", "energy_above_hull_meV_per_atom": 21}, "notes_on_the_results": {"notes": ["By their coarse meshes of k-points, the list's energies can be several meV off.", "The crystal's relaxation began in space group Fm-3m with 10 atoms in the primitive cell, and didn't keep that symmetry.", "Spins are opposed in all of the V–V pairs at 5.59 Å and in none at 5.64 Å. The spins form alternating (1 −1 0) layers, 4.0 Å apart. In the usual cubic axes of the undistorted crystal, they are (100) layers.", "This is the lowest state found from seven collinear starts. The list's distances and energies, per V, are from rougher runs with fewer k-points, on the structure relaxed from parallel spins. With the two compared states relaxed and with the full k-points, this state lies 10.8 meV per V below parallel spins. The list leaves out the state without moments, which lies at +620.", "The electrons with a U may settle in several states, and this is the lowest that a search found in this cell. The orbitals with a U have less symmetry than the starting structure, and the atoms were free to follow. A run that starts from free atoms' orbitals, with high parallel spins, ends instead in a metal. That lies 19 meV per atom above the lowest state that a search of the orbitals finds, with both on a starting guess that a learned potential had relaxed and DFT hadn't."]}}